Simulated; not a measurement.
{"formula": "Y3Mg3Ir2Zn", "space_group": "P-62m", "property": "optical response and colour of a metal", "method": {"name": "r²SCAN", "program": "dft", "known_error": "In our tests on 21 metals, its reflectance near 633 nm missed the measured one by 4 percentage points in the median, but by 19 to 28 in copper, TiN and AuAl₂, and in an earlier test by 38 in VN."}, "notes": ["The spectrum is that of independent particles, without local fields or spin–orbit coupling. The free electrons' damping isn't calculated, but taken as 0.1 eV. The transitions between bands are smeared by 0.1 eV, and their lifetimes, which would smooth peaks and dips, are left out.", "A reflectance is a flat surface's at normal incidence, and the colour is that of its mirror reflection in daylight. They and ε are means over polarisations. The film is free-standing and has that mean ε, and the sunlight is AM1.5G. The sphere is far smaller than the wavelength, and a value for a range is a mean over photon energy. The dip is the lowest clear local minimum from 390 to 750 nm, and its place is only rough.", "The lowest plasmon is taken as the first energy at which ε₁ rises through zero with an ε₂ under 2, or under 5 if that zero is sharp. The strongest peak of energy loss can lie far higher. Over 8 eV ε₁ often grazes zero, so the plasmon can be many eV wide, and another zero could have counted. Its energy hasn't been tested against measurement."], "structure": {"cell": {"a": 7.344, "c": 4.041}, "sites": [["Y", "3f", 0.4205, 0, 0], ["Mg", "3g", 0.7508, 0, 0.5], ["Ir", "2d", "1/3", "2/3", 0.5], ["Zn", "1a", 0, 0, 0]], "relaxed_in": "r²SCAN", "starting_structure": "a calculated one from the Open Quantum Materials Database"}, "values": {"unscreened_plasma_energy_of_free_electrons_eV": 3.59, "least_unscreened_plasma_energy_over_polarisations_eV": 2.78, "polarisation_of_plasmon_and_onset": "along c", "lowest_plasmon_eV": 13.49, "interband_onset_eV": null, "reflectance_percent": {"450 nm": 57, "550 nm": 59, "633 nm": 62, "650 nm": 63}, "permittivity_at_633_nm": {"ε1": -7.6, "ε2": 20}, "dip_in_reflectance": {"wavelength_nm": 740, "reflectance_percent": 59}, "interband_ε2": {"0.5 eV": 100, "0.75 eV": 43, "1 eV": 41, "1.25 eV": 30, "1.5 eV": 27, "2 eV": 19, "3 eV": 12, "5 eV": 4.8}, "plasmonic_quality_−ε1/ε2_at_633_nm": 0.38, "colour_CIELAB": {"L*": 81, "a*": 0, "b*": 1, "C*": 1}, "sunlight_absorbed_by_an_opaque_piece_percent": 36, "daylight_through_a_10_nm_film_percent": 23, "width_of_hyperbolic_range_eV": 0.0, "absorption_of_a_small_sphere_in_water_um2_per_um3": {"400 to 700 nm": 16, "700 to 1350 nm": 5.2}, "mean_interband_ε2_from_800_to_2500_nm": 43}, "ground_state": {"method": "r²SCAN", "program": "dft", "energy_above_hull_meV_per_atom": 26, "magnetic_order": "none"}, "notes_on_the_results": {"notes": ["The free electrons' plasma energy is 3.59 eV (2.8 across c and 4.8 along c). The plasmon is given for light polarised along c, where the crystal conducts best. That polarisation's ε₁ first rises through zero at 1.60 eV, but with an ε₂ of 16 that is too damped to count as a plasmon. The lowest zero that is sharp, or has little loss, is the plasmon at 13.49 eV.", "For light polarised along c, the ε₂ of the transitions between bands is already over 1 at 0.3 eV, the lowest energy that is looked at, so no onset is given. A clear window, in which it stays under 1 just above the plasmon, is looked for only where the plasmon lies under 5 eV.", "At 633 nm, by axis, ε is −11 + 21i across c and −1.9 + 18i along c. Depending on the polarisation, it reflects 66% across c and 54% along c, a contrast of 11 points by the unrounded values.", "The absorption of a small sphere of it in water has no strong, clear peak between 0.5 and 5 eV, but rises to 111 μm² per μm³ by 5 eV. The sphere's plasmon needs ε₁ near −3.5 and a small ε₂.", "From 1.60 eV to 1.84 eV, ε₁ is negative for one polarisation and positive for another, and that is the widest of several such stretches. But to count as hyperbolic it has to be larger in size than ε₂ in both, and no such range is 0.05 eV wide. Within that stretch it comes nearest at 1.72 eV, where ε is −6.1 + 30i across c and 2.1 + 18i along c."]}, "run_times": {"this_property": ["r²SCAN single point with independent-particle optics (9 atoms, 396 k-points, 137 bands, k·p interpolation between the k-points): 97 s on 4 vCPUs (AMD EPYC)."]}}